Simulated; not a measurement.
{"material": "amorphous SiO₂/largely crystalline HfO₂ with an oxide layer of C, at 10.9×10¹⁴ cations/cm²", "family": "thinner and thicker dipole layers between amorphous silica and largely crystalline hafnia", "design": {"dopant": "C", "codopant": null, "share": 50, "cations": 12}, "added_cations_1e14_per_cm2": {"C": 10.88}, "method": "Learned potentials made this structure. NEP89 quenched the two films, and PET-MAD relaxed them, and then, with every mass set to 25 u, melted the middle of the stack at 5000 K, held it at 3200 K for 4.5 ps, cooled it to 1400 K in 9 ps and then to 100 K, and relaxed it. r²SCAN at 500 eV (PAW, Γ point, dipole correction) then relaxed it for up to 12 steps, towards 0.12 eV/Å. Atoms tagged 0 stayed where the potentials put them, and those tagged 2 moved as one body. The undoped stacks' and crystalline oxides' values were calculated beforehand in the DFT code, with the same PAW files. A threshold shift is the vacuum step of a blank, which is the same stack with a layer of HfO₂, less this stack's. In trials with C alone, at eight cations a cell, no chain of bonds joined the silica to the hafnia in 12 of 16 cells. The shift of such a cell is that of two separate faces with the oxide between them, and not of a bonded gate stack. About half of the carbon was free CO₂. The blank's layer has as many cations as this one. What HSE06 adds to the blank is taken from a blank with eight. No cell was tested for whether bonds still join the silica to the hafnia.", "check_against_measurements": "At this dose the method failed its check. With La, Al and Y, mean shifts from the blank were 0.37 V off, where predicting no shift gives 0.29, though the three came out in the measured order. From the stack with no layer, which wasn't the check's zero, they were 0.20 V off. The measured values were interpolated or scaled from other doses, and the other elements and quantities are unchecked at this one. No measured shift was compared for C.", "limits": "There is no silicon channel, gate metal or fixed charge, and the layer was put at the interface by hand. The potentials have no explicit long-range electrostatics. PET-MAD's energies favour large dipoles more than r²SCAN's do, so it probably exaggerates differences between layers. The slab's free faces can set its gap. The melt's height is fixed by an assumed volume for each oxide, which the added thickness mostly repeats.", "note": "This is one small glass. Its step scatters from glass to glass by 0.6 to 1.2 V, depending on the layer, so only the mean of many is a prediction. A state's shares are as the DFT code divides it among the atoms, and another division would give other shares.", "zero_of_the_shifts": "The blank only adds HfO₂ to HfO₂, which should shift nothing, yet its vacuum step lies 0.41 ± 0.05 V from that of the stack with no layer, for an unknown cause. So the zero of these shifts is unsure by about that much, and those from the blank were mostly more negative than the measured ones.", "r2SCAN": {"vacuum_step_hafnia_less_silica_eV": 0.835, "slab_gap_eV": 3.323, "highest_filled_state_shares": {"O": 0.95, "Si": 0.0, "Hf": 0.05, "C": 0.0}, "lowest_empty_state_shares": {"O": 0.71, "Si": 0.26, "Hf": 0.0, "C": 0.03}, "threshold_shift_V": -2.964, "largest_force_left_eV_per_angstrom": 1.9, "dopants": {"C": {"effective_coordination_number": 2.0, "oxygen_bond_angstrom": 1.164, "share_of_its_oxygens_on_Si": 0.0, "share_of_its_oxygens_on_Hf": 0.17}}, "Si_O_Si_bridges": 48, "oxygens_on_one_Si": 0, "O_O_bonds": 0}, "structure_from_the_learned_potentials": {"cell_angstrom": [10.5, 10.5, 32.0], "elements": "O Si O O O O O O O O O O O Si Si Si O O Si Si O O O O Si Si O Si Si O Si O Si O O O O Si O Si Si O O O Si O O O O O Si O O O O O O O Si O Si O Si O O Si Si Si Si O O O O Hf O O O Hf O O O Hf O O Hf O O Hf Hf O O Hf O O O O Hf O O O O Hf Hf O Hf O Hf Hf O Hf O O O Hf O O Hf O O Hf O O O Hf Hf O Hf O O O O Hf Hf O O Hf O O O O O Hf O O C O O O C C O O C O C O O O O O C O O C O O C O O O O O O C O C O C O C", "tags": "100110001110111100110010000011100110110001111101011010011110000111001100121121222111221122211111122121222221211212221121221121112212211221112221111111111111111111111111111111111111", "positions_angstrom": [[7.681, 8.99, 11.95], [8.002, 7.991, 5.946], [7.133, 3.147, 7.317], [7.888, 6.586, 9.392], [0.962, 5.651, 10.333], [8.863, 3.274, 5.409], [6.727, 7.056, 5.559], [1.797, 2.548, 8.396], [9.809, 7.181, 11.869], [4.323, 5.611, 12.551], [3.144, 6.865, 10.679], [3.029, 1.208, 6.482], [10.261, 9.787, 12.026], [6.484, 10.071, 11.627], [9.877, 3.201, 11.716], [3.156, 6.748, 12.304], [7.755, 9.486, 5.284], [6.931, 1.698, 5.06], [4.772, 4.634, 11.289], [3.525, 9.616, 12.01], [6.109, 5.636, 7.692], [7.339, 0.576, 7.42], [10.311, 3.247, 10.158], [2.779, 5.827, 8.298], [5.842, 5.8, 6.105], [6.678, 1.872, 8.187], [9.803, 2.257, 7.865], [6.895, 0.259, 5.862], [4.815, 9.154, 9.388], [1.686, 6.27, 12.797], [0.395, 5.964, 11.847], [10.271, 7.116, 8.077], [10.006, 3.238, 6.546], [2.254, 0.152, 12.164], [5.576, 3.281, 11.72], [5.298, 10.439, 5.864], [5.818, 5.385, 10.318], [6.94, 2.476, 11.298], [10.113, 4.796, 6.992], [2.876, 5.554, 6.698], [8.895, 7.682, 8.735], [7.034, 2.218, 9.704], [8.262, 3.222, 11.829], [6.083, 9.963, 10.043], [9.23, 8.662, 11.475], [0.142, 1.886, 12.332], [8.03, 8.326, 7.53], [3.386, 4.329, 10.448], [1.516, 6.285, 6.113], [5.059, 10.009, 12.444], [0.733, 0.527, 11.623], [4.183, 9.732, 8.029], [7.034, 1.031, 11.998], [0.881, 2.665, 5.897], [4.234, 6.1, 5.974], [9.265, 8.766, 9.857], [3.33, 8.246, 12.876], [3.595, 9.338, 10.426], [2.521, 5.612, 9.862], [3.01, 3.944, 6.504], [10.464, 6.344, 6.653], [6.355, 4.455, 5.29], [4.367, 0.51, 7.067], [10.29, 4.586, 12.429], [0.641, 0.81, 9.997], [6.3, 6.342, 9.127], [2.219, 2.569, 6.816], [7.271, 3.165, 5.704], [0.38, 2.168, 9.109], [5.386, 7.673, 9.13], [9.401, 7.14, 5.647], [5.075, 1.674, 7.97], [5.609, 1.905, 21.306], [9.139, 10.042, 26.512], [3.901, 9.915, 23.047], [0.393, 1.942, 23.275], [5.638, 8.578, 25.119], [9.146, 5.783, 22.766], [2.139, 0.801, 24.932], [2.14, 3.326, 25.12], [7.389, 0.835, 26.888], [7.394, 8.443, 21.643], [2.136, 1.906, 21.311], [9.146, 7.154, 21.306], [7.388, 7.46, 25.408], [3.887, 6.086, 26.88], [6.764, 2.888, 14.997], [3.884, 3.196, 21.691], [2.139, 10.043, 26.513], [3.89, 8.894, 26.94], [9.137, 0.795, 24.929], [5.641, 0.525, 22.762], [7.393, 1.95, 23.232], [9.176, 1.901, 21.3], [2.147, 9.6, 21.257], [5.645, 7.153, 21.339], [7.389, 3.194, 21.606], [3.889, 0.836, 26.884], [2.139, 8.576, 25.121], [3.873, 7.2, 23.249], [5.64, 6.052, 24.927], [2.135, 5.788, 22.782], [3.889, 2.211, 25.413], [9.139, 3.321, 25.124], [5.639, 4.795, 26.509], [7.386, 3.645, 26.939], [3.887, 7.462, 25.41], [0.4, 3.196, 21.692], [7.388, 8.894, 26.935], [3.895, 8.444, 21.626], [2.143, 4.351, 21.256], [0.39, 3.642, 26.939], [7.392, 4.666, 23.015], [5.64, 10.044, 26.512], [9.14, 8.573, 25.121], [0.386, 6.084, 26.889], [9.137, 0.533, 22.776], [3.885, 4.664, 23.083], [9.142, 6.045, 24.928], [2.146, 0.519, 22.773], [2.133, 6.05, 24.93], [3.889, 3.645, 26.938], [0.394, 4.66, 23.085], [0.385, 8.443, 21.646], [0.388, 7.456, 25.414], [0.385, 7.19, 23.262], [5.639, 5.777, 22.775], [9.174, 4.35, 21.24], [0.389, 8.892, 26.94], [7.388, 6.086, 26.88], [2.112, 7.142, 21.311], [2.138, 4.794, 26.512], [7.388, 2.208, 25.414], [0.395, 9.918, 23.057], [4.286, 0.311, 15.157], [0.389, 2.208, 25.413], [5.639, 3.328, 25.118], [7.378, 9.909, 23.056], [6.781, 5.059, 14.184], [8.614, 2.174, 17.429], [5.641, 0.802, 24.931], [9.139, 4.793, 26.512], [0.387, 0.833, 26.884], [3.885, 1.943, 23.274], [5.045, 3.399, 17.391], [1.576, 2.646, 15.073], [5.642, 9.595, 21.231], [6.555, 10.348, 15.048], [8.713, 8.283, 15.383], [6.773, 3.972, 14.579], [5.977, 7.383, 16.071], [9.135, 9.602, 21.288], [1.104, 7.576, 16.389], [0.32, 8.771, 19.213], [8.042, 2.604, 18.323], [0.37, 0.464, 18.465], [7.481, 10.098, 18.902], [8.296, 5.495, 17.634], [3.785, 7.822, 19.232], [7.338, 7.186, 18.899], [3.224, 6.863, 18.868], [7.425, 3.053, 19.21], [2.689, 5.924, 18.48], [6.447, 9.939, 18.394], [3.747, 3.279, 14.562], [7.404, 7.198, 23.256], [7.82, 6.338, 18.27], [8.948, 8.909, 16.337], [4.879, 2.279, 17.637], [3.826, 6.705, 15.541], [5.608, 4.35, 21.241], [5.229, 4.522, 17.171], [8.509, 7.642, 14.445], [4.907, 7.038, 15.79], [0.506, 6.608, 16.178], [2.658, 2.958, 14.807], [1.687, 8.552, 16.628], [5.422, 0.088, 15.095], [5.42, 9.784, 17.888], [0.342, 9.878, 18.831]]}, "structure_after_r2SCAN": {"cell_angstrom": [10.5, 10.5, 32.0], "elements": "O Si O O O O O O O O O O O Si Si Si O O Si Si O O O O Si Si O Si Si O Si O Si O O O O Si O Si Si O O O Si O O O O O Si O O O O O O O Si O Si O Si O O Si Si Si Si O O O O Hf O O O Hf O O O Hf O O Hf O O Hf Hf O O Hf O O O O Hf O O O O Hf Hf O Hf O Hf Hf O Hf O O O Hf O O Hf O O Hf O O O Hf Hf O Hf O O O O Hf Hf O O Hf O O O O O Hf O O C O O O C C O O C O C O O O O O C O O C O O C O O O O O O C O C O C O C", "tags": "100110001110111100110010000011100110110001111101011010011110000111001100121121222111221122211111122121222221211212221121221121112212211221112221111111111111111111111111111111111111", "positions_angstrom": [[7.668, 8.991, 11.941], [8.002, 7.991, 5.946], [7.133, 3.147, 7.317], [7.892, 6.582, 9.39], [0.972, 5.674, 10.34], [8.863, 3.274, 5.409], [6.727, 7.056, 5.559], [1.797, 2.548, 8.396], [9.805, 7.186, 11.89], [4.327, 5.591, 12.558], [3.171, 6.854, 10.683], [3.029, 1.208, 6.482], [10.249, 9.798, 12.015], [6.476, 10.082, 11.636], [9.894, 3.21, 11.712], [3.175, 6.741, 12.309], [7.755, 9.486, 5.284], [6.931, 1.698, 5.06], [4.777, 4.63, 11.286], [3.527, 9.617, 12.014], [6.109, 5.636, 7.692], [7.339, 0.576, 7.42], [10.337, 3.259, 10.156], [2.779, 5.827, 8.298], [5.842, 5.8, 6.105], [6.678, 1.872, 8.187], [9.803, 2.257, 7.865], [6.895, 0.259, 5.862], [4.82, 9.157, 9.391], [1.696, 6.292, 12.791], [0.402, 5.976, 11.855], [10.271, 7.116, 8.077], [10.006, 3.238, 6.546], [2.246, 0.139, 12.151], [5.585, 3.282, 11.721], [5.298, 10.439, 5.864], [5.818, 5.39, 10.318], [6.95, 2.481, 11.298], [10.113, 4.796, 6.992], [2.876, 5.554, 6.698], [8.895, 7.682, 8.735], [7.033, 2.214, 9.705], [8.278, 3.224, 11.809], [6.072, 9.984, 10.051], [9.221, 8.663, 11.485], [0.147, 1.891, 12.328], [8.03, 8.326, 7.53], [3.39, 4.326, 10.446], [1.516, 6.285, 6.113], [5.053, 10.033, 12.456], [0.728, 0.528, 11.62], [4.183, 9.732, 8.029], [7.037, 1.038, 12.005], [0.881, 2.665, 5.897], [4.234, 6.1, 5.974], [9.261, 8.759, 9.864], [3.356, 8.241, 12.873], [3.603, 9.327, 10.434], [2.528, 5.613, 9.864], [3.01, 3.944, 6.504], [10.464, 6.344, 6.653], [6.355, 4.455, 5.29], [4.367, 0.51, 7.067], [10.307, 4.592, 12.428], [0.63, 0.813, 9.995], [6.304, 6.343, 9.126], [2.219, 2.569, 6.816], [7.271, 3.165, 5.704], [0.381, 2.169, 9.106], [5.4, 7.682, 9.13], [9.401, 7.14, 5.647], [5.075, 1.674, 7.97], [5.852, 1.431, 21.235], [9.354, 9.532, 26.444], [4.113, 9.422, 22.987], [0.6, 1.442, 23.188], [5.854, 8.069, 25.05], [9.36, 5.291, 22.704], [2.354, 0.292, 24.864], [2.355, 2.817, 25.052], [7.605, 0.326, 26.82], [7.601, 7.972, 21.587], [2.344, 1.429, 21.246], [9.368, 6.666, 21.228], [7.604, 6.95, 25.34], [4.103, 5.576, 26.812], [6.626, 3.034, 15.716], [4.094, 2.702, 21.59], [2.355, 9.534, 26.445], [4.106, 8.384, 26.872], [9.352, 0.286, 24.861], [5.856, 0.052, 22.702], [7.61, 1.452, 23.169], [9.37, 1.434, 21.222], [2.35, 9.134, 21.188], [5.842, 6.676, 21.261], [7.604, 2.724, 21.568], [4.105, 0.326, 26.815], [2.355, 8.067, 25.053], [4.083, 6.696, 23.177], [5.855, 5.543, 24.859], [2.357, 5.296, 22.704], [4.104, 1.701, 25.345], [9.354, 2.812, 25.056], [5.855, 4.286, 26.441], [7.601, 3.136, 26.87], [4.103, 6.953, 25.342], [0.613, 2.719, 21.619], [7.603, 8.384, 26.867], [4.112, 7.973, 21.576], [2.348, 3.887, 21.166], [0.606, 3.133, 26.87], [7.608, 4.174, 22.972], [5.855, 9.535, 26.444], [9.356, 8.063, 25.052], [0.602, 5.574, 26.82], [9.349, 0.053, 22.695], [4.098, 4.162, 22.986], [9.358, 5.536, 24.859], [2.354, 0.041, 22.708], [2.349, 5.541, 24.862], [4.105, 3.136, 26.87], [0.613, 4.166, 23.018], [0.595, 7.963, 21.599], [0.604, 6.947, 25.346], [0.608, 6.693, 23.181], [5.85, 5.295, 22.711], [9.382, 3.885, 21.172], [0.605, 8.383, 26.872], [7.604, 5.577, 26.812], [2.338, 6.669, 21.221], [2.354, 4.285, 26.443], [7.603, 1.699, 25.346], [0.597, 9.422, 22.995], [4.077, 0.653, 15.211], [0.605, 1.698, 25.344], [5.854, 2.818, 25.05], [7.597, 9.429, 22.989], [6.921, 5.096, 14.68], [9.304, 2.246, 17.635], [5.857, 0.292, 24.863], [9.355, 4.284, 26.444], [0.602, 0.324, 26.816], [4.105, 1.444, 23.176], [4.867, 3.917, 18.58], [1.405, 2.829, 15.892], [5.856, 9.138, 21.159], [6.299, 10.488, 15.346], [8.9, 8.586, 15.66], [6.772, 4.066, 15.197], [6.238, 7.636, 16.526], [9.348, 9.136, 21.18], [1.326, 7.201, 16.05], [0.591, 8.322, 19.093], [8.47, 2.532, 18.379], [0.696, 0.077, 18.567], [7.267, 10.496, 18.79], [8.85, 5.833, 18.115], [3.888, 7.496, 19.115], [7.669, 7.552, 19.128], [3.114, 6.669, 18.802], [7.59, 2.844, 19.094], [2.407, 5.854, 18.376], [6.131, 10.349, 18.606], [3.547, 3.722, 15.785], [7.616, 6.698, 23.175], [8.29, 6.676, 18.664], [9.107, 8.897, 16.762], [4.321, 2.921, 18.924], [4.324, 6.709, 15.602], [5.845, 3.898, 21.172], [5.36, 4.899, 18.168], [8.719, 8.262, 14.558], [5.282, 7.169, 16.065], [0.794, 6.23, 15.703], [2.474, 3.274, 15.84], [1.846, 8.186, 16.391], [5.189, 0.327, 15.281], [5.002, 10.203, 18.356], [0.645, 9.466, 18.845]]}, "run_times": ["melt and quench of 2 cells with the learned potential PET-MAD, 64 runs (180 atoms): 2,877 to 6,051 s each on 4 vCPUs (AMD EPYC, Intel Xeon).", "r²SCAN relaxation, 117 runs (180 atoms): 285 to 1,718 s each on 16 vCPUs (AMD EPYC, Intel Xeon).", "HSE06 single point, 3 runs (180 atoms): 545 to 676 s each on 16 vCPUs (AMD EPYC).", "r²SCAN relaxation, 4 runs (180 atoms): 902 to 1,943 s each on 16 vCPUs (AMD EPYC, Intel Xeon)."]}